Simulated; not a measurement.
{"subject": "A step of wet etching: the Si–Si bond of Si(OH)–Si across the dimer of a nine-atom cage cut from Si(100) and capped with H, attacked in water by HO₂⁻, as an oxidant, with 3 further water molecules", "context": "The cluster is a free molecule that stands for one site of silicon, with no lattice to hold it. The etchant is met in the SC-1 clean. Clusters and etchants are crossed systematically, so this needn't be a workable etch, and one step's rate isn't a film's etch rate.", "cluster_smiles": "O[Si:1]12[SiH2][SiH]3[SiH2][SiH]([SiH2]1)[SiH2][SiH:2]2[SiH2]3", "etchant_smiles": "[O-:3][OH:4]", "numbered_atoms": "1 is the centre, 2 leaves it, and 3 or an atom like it attacks, and parts from 4. Protons on N, O, S and halogens are free to move, so the names are of the starting forms.", "total_charge": -1, "method": {"search": "A learned potential (OrbMol-v2), with a correction for the solvent that we fitted to DFT, searched at random for the complexes, intermediates and saddles, with protons passing directly or by way of the other molecules. It kept only paths on which the named etchant breaks the named bond, though a water may bind the centre too, and which leave the cluster's other bonds whole. So an attack by another of the molecules, on another bond or on a capping group may be faster. Most of that search ran on a quicker network that we taught to copy the potential, which then refined the lowest. All structures are closed shells, so no path by way of radicals, or of the solid's own electrons and holes, was searched.", "structures_and_vibrations": "B3LYP-D4 in PySCF, in a C-PCM continuum of water with SMD's radii (but at least 2 Å for metals), then converged the lowest candidates, followed each saddle downhill to both its ends by relaxations in short steps, and gave the vibrations, by differences of its forces. Its basis is def2-SVP on H to F, and def2-TZVP on heavier atoms without the main groups' f functions, with diffuse functions on N, chalcogens and halogens. Every structure, vibration and energy here is from DFT or beyond. ", "energies": "Final energies are single points by PySCF, in the def2-TZVPD basis with density fitting, in SMD's continuum of water at 25 °C, with SMD18's radii for Br and I and at least 2 Å for each metal. Elements past Kr have def2's scalar-relativistic core potentials, and there is no other relativity, no spin–orbit coupling and no counterpoise correction. The second continuum is C-PCM, with 1.2 times the van der Waals radii (1.32 Å for H, and at least 2.4 Å for metals) and no surface tensions. The values in a vacuum are on the same structures. There most ions with two or more negative charges don't bind their last electrons, which only the basis holds in. CCSD(T) is a composite estimate of its basis limit in a vacuum, with ωB97M-V's solvation energy added: Hartree–Fock in quadruple zeta, MP2's correlation extrapolated from triple and quadruple zeta (both by PySCF), and Psi4's DLPNO-CCSD(T) less its local MP2 in triple zeta, with its normal cut-offs, but for a tight one on pairs and looser ones on triples. The bases are jun-cc-pV(n+d)Z for H, B to F and Al to Cl, cc-pwCVnZ for the d block, and aug-cc-pwCVnZ less its highest diffuse shell for the heavier p block, with core potentials from Cu on. The d block's outer cores and the heavier p block's d shells are correlated, and other cores are frozen. On 14 small reactions of ours, the local approximation was 0.014 eV (0.6% of their mean size) from canonical CCSD(T) on average, and at most 0.04 eV (3%), and bound every complex a little too weakly.", "charges_and_bond_orders": "Charges, Wiberg's bond orders (both in intrinsic atomic orbitals) and frontier levels are ωB97M-V's in SMD. Atoms are numbered by their lines in that point's own structure, and angles are in degrees.", "free_energies": "A free energy adds to each method's energy the zero-point and thermal terms of a rigid rotor and harmonic oscillator, with Grimme's free-rotor entropy for soft modes, at 1 mol/L. Each state is the lowest arrangement that was found for it, with no symmetry number or entropy of conformers, so values are for one bond. Changes of conformer and of hydrogen bonds, the moves of protons away from an intermediate's centre or within the reactants' and products' complexes, and a metal's uptake of water are all taken to be fast.", "barriers_and_rates": "The barrier is the largest rise in free energy along the path, from the separate reactants, their complex, or any intermediate that is reached before that rise's top. B3LYP-D4, with estimated thermal terms, judges which minima off the path are so reached. But where such a minimum seemed deep enough to raise the barrier, and its way in lay within about 30 kJ/mol of that top, ωB97M-V at 25 °C settles it for all methods. Every method's barrier is along the path that is lowest by ωB97M-V, which needn't be its own lowest. Rates are Eyring's, with no tunnelling or recrossing. The continuum is that of pure water at 25 °C at every temperature, which is a rough stand-in for a hot or concentrated bath, and its own entropy is counted in the energy. Bringing molecules together costs a gas's entropy here, so a barrier from the separate reactants probably grows too fast with temperature, by roughly 15 kJ/mol in 100 K, and these rates give no reliable activation energy."}, "known_errors": "These calculations missed their check against measurements, in every method. On 31 measured rates of molecules in water, ωB97M-V's barriers are 13 kJ/mol (17%) off on average, which is over a hundredfold in rate. It orders 49 of 53 clearly different pairs of molecules' rates rightly, but its differences are about as far off as the measured ones are large. Against 19 etch rates of Si, Ge and their compounds, each taken as one site's barrier, it's 27 kJ/mol (30%) off, and orders only 16 of 21 clear pairs rightly, so it doesn't predict selectivities. Its 22 activation energies are 30 kJ/mol (51%) too low on average. No molecule tested an oxidation, fluoride's attack on Si, or any bond of Si or Ge but Si–O, and nothing tested HfO₂, ZrO₂, a low-k film or any III–V compound but AlN. For Si–Si and Si–H bonds, ωB97M-V's barriers are 4 kJ/mol (5%) off on average against five etch rates of silicon, in baths with no oxidant. In our oxidations by peroxides, ωB97M-V is on average 14 kJ/mol (about 12% of the barrier) above CCSD(T) at 100 highest saddles whose O–O is over 1.7 Å, by up to 49, but on average level with it at 292 shorter ones. So a barrier with a long O–O is probably too high, and its choice between two mechanisms with unlike O–O lengths is unreliable. The products' complex is the lowest oxidised form that was found, which may lie further steps beyond the last saddle. In our own tests, three new searches in place of the one, with an earlier and less thorough way of following them up, moved 102 barriers by 4 kJ/mol (6%) on average, 13 of them by over 10, and by at most 26. Converging and vibrating the structures again in a triple-zeta basis on every atom moved 21 smaller cases' barriers by 1.2 kJ/mol (1.4%) on average, and by at most 4. The forces leave out the grid's response. Adding it, on a finer grid, moved 34 structures' free energies by 0.3 kJ/mol on average (0.4% of a typical barrier), and by at most 3.", "separate_reactants": {"about": "The zero of every level is the cluster alone at 1 mol/L, and the etchant together with its waters at 1 mol/L, each in the continuum. The etchant's waters are arranged as in a further search, for forms with fewer hydrogen bonds, whose softer vibrations lower the free energy. ", "cluster": {"centre": "Si2", "centre's_charge": 0.56, "centre's_neighbours": [{"atoms": "Si2–Si8", "group": "SiH(Si)(Si), which leaves", "length_ang": 2.385, "bond_order": 0.92, "charge": -0.01}, {"atoms": "Si2–O1", "group": "OH", "length_ang": 1.675, "bond_order": 0.75, "charge": -0.89, "hydrogen_bonds_accepted": 0, "angle_from_the_leaving_atom": 115}, {"atoms": "Si2–Si3", "group": "SiH₂(Si)", "length_ang": 2.351, "bond_order": 0.97, "charge": 0.21, "angle_from_the_leaving_atom": 105}, {"atoms": "Si2–Si10", "group": "SiH₂(Si)", "length_ang": 2.359, "bond_order": 0.94, "charge": 0.19, "angle_from_the_leaving_atom": 104}], "highest_filled_eV": -8.771, "lowest_empty_eV": 0.024}, "etchant_with_its_waters": {"molecules": "HO₂⁻ + 3 H₂O", "highest_filled_eV": -8.871, "imaginary_modes_counted_as_real_per_cm": ["54i"]}}, "mechanism": "oxidation in several steps", "lowest_path_found": [{"point": "the reactants' complex", "molecules": "Si₉H₁₃O⁻ + H₂O₂ + 3 H₂O", "free_energy_at_25_C_kJ_per_mol": {"ωB97M-V": -7.2, "PBE0-D3(BJ)": -11.3, "r²SCAN-D4": -14.4, "LC-ωPBE-D3(BJ)": -4.2, "ωB97M-V in C-PCM": -11.4}, "energy_without_thermal_terms_by_ωB97M-V_kJ_per_mol": -77.8, "centre": "Si2", "centre's_charge": 0.61, "centre's_neighbours": [{"atoms": "Si2–Si9", "group": "SiH(Si)(Si), which leaves", "length_ang": 2.395, "bond_order": 0.9, "charge": -0.02}, {"atoms": "Si2–O1", "group": "O", "length_ang": 1.621, "bond_order": 0.9, "charge": -0.99, "hydrogen_bonds_accepted": 3, "angle_from_the_leaving_atom": 115}, {"atoms": "Si2–Si3", "group": "SiH₂(Si)", "length_ang": 2.371, "bond_order": 0.92, "charge": 0.16, "angle_from_the_leaving_atom": 103}, {"atoms": "Si2–Si7", "group": "SiH₂(Si)", "length_ang": 2.371, "bond_order": 0.92, "charge": 0.16, "angle_from_the_leaving_atom": 103}]}, {"point": "saddle 1", "what": "Between the two ends of its descents, Si2–O11 forms.", "unstable_mode_per_cm": "103i", "that_mode_mostly_changes": ["Si2–O11"], "free_energy_at_25_C_kJ_per_mol": {"ωB97M-V": 26.7, "PBE0-D3(BJ)": 33.4, "r²SCAN-D4": 23.5, "LC-ωPBE-D3(BJ)": 38.2, "ωB97M-V in C-PCM": 23.1}, "energy_without_thermal_terms_by_ωB97M-V_kJ_per_mol": -53.6, "centre": "Si2", "centre's_charge": 0.67, "centre's_neighbours": [{"atoms": "Si2–Si9", "group": "SiH(Si)(Si), which leaves", "length_ang": 2.379, "bond_order": 0.9, "charge": -0.01}, {"atoms": "Si2–O1", "group": "OH", "length_ang": 1.674, "bond_order": 0.75, "charge": -0.91, "hydrogen_bonds_accepted": 0, "angle_from_the_leaving_atom": 124}, {"atoms": "Si2–Si3", "group": "SiH₂(Si)", "length_ang": 2.357, "bond_order": 0.92, "charge": 0.18, "angle_from_the_leaving_atom": 108}, {"atoms": "Si2–Si7", "group": "SiH₂(Si)", "length_ang": 2.402, "bond_order": 0.87, "charge": 0.12, "angle_from_the_leaving_atom": 99}, {"atoms": "Si2–O11", "group": "O(O)", "length_ang": 2.35, "bond_order": 0.18, "charge": -0.55, "hydrogen_bonds_accepted": 2, "angle_from_the_leaving_atom": 79}]}, {"point": "intermediate 1", "what": "an adduct", "molecules": "Si₉H₁₅O₃⁻ + 3 H₂O", "free_energy_at_25_C_kJ_per_mol": {"ωB97M-V": 5.3, "PBE0-D3(BJ)": 8.7, "r²SCAN-D4": -0.3, "LC-ωPBE-D3(BJ)": 22.7, "ωB97M-V in C-PCM": -1.8}, "energy_without_thermal_terms_by_ωB97M-V_kJ_per_mol": -73.2, "centre": "Si2", "centre's_charge": 0.81, "centre's_neighbours": [{"atoms": "Si2–Si9", "group": "SiH(Si)(Si), which leaves", "length_ang": 2.391, "bond_order": 0.87, "charge": -0.04}, {"atoms": "Si2–O1", "group": "OH", "length_ang": 1.704, "bond_order": 0.68, "charge": -0.92, "hydrogen_bonds_accepted": 0, "angle_from_the_leaving_atom": 119}, {"atoms": "Si2–Si3", "group": "SiH₂(Si)", "length_ang": 2.483, "bond_order": 0.76, "charge": 0.06, "angle_from_the_leaving_atom": 96}, {"atoms": "Si2–Si7", "group": "SiH₂(Si)", "length_ang": 2.402, "bond_order": 0.85, "charge": 0.14, "angle_from_the_leaving_atom": 106}, {"atoms": "Si2–O11", "group": "O(O)", "length_ang": 1.862, "bond_order": 0.44, "charge": -0.56, "hydrogen_bonds_accepted": 1, "angle_from_the_leaving_atom": 94}]}, {"point": "saddle 2", "what": "Between the two ends of its descents, Si9–O11 forms, Si2–Si9 breaks, O11–O12 breaks and H16 moves from O1 to O12.", "unstable_mode_per_cm": "377i", "that_mode_mostly_changes": ["O11–O12", "Si9–O11"], "free_energy_at_25_C_kJ_per_mol": {"ωB97M-V": 23.7, "PBE0-D3(BJ)": 21.2, "r²SCAN-D4": -6.4, "LC-ωPBE-D3(BJ)": 50.8, "ωB97M-V in C-PCM": 16.5}, "energy_without_thermal_terms_by_ωB97M-V_kJ_per_mol": -52.8, "centre": "Si2", "centre's_charge": 0.81, "centre's_neighbours": [{"atoms": "Si2–Si9", "group": "SiH(Si)(Si), which leaves", "length_ang": 2.548, "bond_order": 0.65, "charge": -0.03}, {"atoms": "Si2–O1", "group": "OH", "length_ang": 1.728, "bond_order": 0.63, "charge": -0.88, "hydrogen_bonds_accepted": 1, "angle_from_the_leaving_atom": 148}, {"atoms": "Si2–Si3", "group": "SiH₂(Si)", "length_ang": 2.41, "bond_order": 0.84, "charge": 0.12, "angle_from_the_leaving_atom": 95}, {"atoms": "Si2–Si7", "group": "SiH₂(Si)", "length_ang": 2.365, "bond_order": 0.91, "charge": 0.15, "angle_from_the_leaving_atom": 101}, {"atoms": "Si2–O11", "group": "O(O)", "length_ang": 1.771, "bond_order": 0.55, "charge": -0.56, "hydrogen_bonds_accepted": 1, "angle_from_the_leaving_atom": 69}], "other_changing_bonds": [{"atoms": "Si9–O11", "length_ang": 2.525, "bond_order": 0.15}, {"atoms": "O11–O12", "length_ang": 1.607, "bond_order": 0.83}]}, {"point": "the products' complex", "molecules": "Si₉H₁₃O₂⁻ + 4 H₂O", "free_energy_at_25_C_kJ_per_mol": {"ωB97M-V": -500.6, "PBE0-D3(BJ)": -479.3, "r²SCAN-D4": -496.5, "LC-ωPBE-D3(BJ)": -488.0, "ωB97M-V in C-PCM": -509.2}, "energy_without_thermal_terms_by_ωB97M-V_kJ_per_mol": -579.3, "centre": "Si2", "centre's_charge": 1.1, "centre's_neighbours": [{"atoms": "Si2–Si9", "group": "SiH(O)(Si)(Si), which leaves", "length_ang": 3.167, "bond_order": 0, "charge": 0.68}, {"atoms": "Si2–O1", "group": "O", "length_ang": 1.594, "bond_order": 1.0, "charge": -1.04, "hydrogen_bonds_accepted": 2}, {"atoms": "Si2–Si3", "group": "SiH₂(Si)", "length_ang": 2.37, "bond_order": 0.88, "charge": 0.12}, {"atoms": "Si2–Si7", "group": "SiH₂(Si)", "length_ang": 2.369, "bond_order": 0.88, "charge": 0.12}, {"atoms": "Si2–O12", "group": "O(Si)", "length_ang": 1.692, "bond_order": 0.64, "charge": -1.0, "hydrogen_bonds_accepted": 1}]}], "barrier": {"at_25_C_kJ_per_mol": {"ωB97M-V": 33.9, "PBE0-D3(BJ)": 44.7, "r²SCAN-D4": 37.9, "LC-ωPBE-D3(BJ)": 55.1, "ωB97M-V in C-PCM": 34.5}, "range_over_the_methods_kJ_per_mol": 21.2, "that_range_as_percent_of_ωB97M-V's_barrier": 63, "by_ωB97M-V_it_runs": "from the reactants' complex to saddle 1", "its_parts_by_ωB97M-V_kJ_per_mol": {"energy_in_a_vacuum": 5.7, "the_continuum": 18.6, "zero_point_energy": 1.9, "thermal_enthalpy": -3.3, "minus_T_times_entropy": 11.0}, "the_same_rise_by_the_structures'_B3LYP-D4_kJ_per_mol": 51.1}, "rates": [{"celsius": 25, "barrier_by_ωB97M-V_kJ_per_mol": 33.9, "log10_of_the_rate_per_second_with_1_mol_per_L_of_etchant": {"ωB97M-V": 6.9, "PBE0-D3(BJ)": 5.0, "r²SCAN-D4": 6.1, "LC-ωPBE-D3(BJ)": 3.1, "ωB97M-V in C-PCM": 6.8}, "log10_of_the_dilute_rate_constant_from_the_separate_reactants_by_ωB97M-V_L_per_mol_s": 8.1}, {"celsius": 80, "barrier_by_ωB97M-V_kJ_per_mol": 39.1, "log10_of_the_rate_per_second_with_1_mol_per_L_of_etchant": {"ωB97M-V": 7.1, "PBE0-D3(BJ)": 6.0, "r²SCAN-D4": 7.0, "LC-ωPBE-D3(BJ)": 3.5, "ωB97M-V in C-PCM": 7.6}}], "ways_into_side_wells": [{"from": "the reactants' complex", "to": "an adduct", "point": "saddle 3", "what": "Between the two ends of its descents, Si2–O15 forms and H36 moves from O15 to O12.", "unstable_mode_per_cm": "481i", "that_mode_mostly_changes": ["O12–H36", "O15–H36"], "free_energy_at_25_C_kJ_per_mol": {"ωB97M-V": 45.1, "PBE0-D3(BJ)": 46.4, "r²SCAN-D4": 38.3, "LC-ωPBE-D3(BJ)": 53.4, "ωB97M-V in C-PCM": 41.1}, "energy_without_thermal_terms_by_ωB97M-V_kJ_per_mol": -25.9, "centre": "Si2", "centre's_charge": 0.7, "centre's_neighbours": [{"atoms": "Si2–Si9", "group": "SiH(Si)(Si), which leaves", "length_ang": 2.381, "bond_order": 0.9, "charge": -0.01}, {"atoms": "Si2–O1", "group": "OH", "length_ang": 1.687, "bond_order": 0.71, "charge": -0.88, "hydrogen_bonds_accepted": 1, "angle_from_the_leaving_atom": 124}, {"atoms": "Si2–Si3", "group": "SiH₂(Si)", "length_ang": 2.442, "bond_order": 0.82, "charge": 0.09, "angle_from_the_leaving_atom": 97}, {"atoms": "Si2–Si7", "group": "SiH₂(Si)", "length_ang": 2.363, "bond_order": 0.92, "charge": 0.18, "angle_from_the_leaving_atom": 108}, {"atoms": "Si2–O15", "group": "OH₂", "length_ang": 2.128, "bond_order": 0.26, "charge": -0.81, "hydrogen_bonds_accepted": 0, "angle_from_the_leaving_atom": 86}], "other_changing_bonds": [{"atoms": "O12–H36", "length_ang": 1.264, "bond_order": 0.38}, {"atoms": "O15–H36", "length_ang": 1.16, "bond_order": 0.48}]}, {"from": "an adduct", "to": "an intermediate with the bond broken and a new group on the centre", "point": "saddle 4", "what": "Between the two ends of its descents, Si2–Si9 breaks.", "unstable_mode_per_cm": "8, which isn't imaginary", "that_mode_mostly_changes": ["Si2–Si9"], "free_energy_at_25_C_kJ_per_mol": {"ωB97M-V": 20.6, "PBE0-D3(BJ)": 33.3, "r²SCAN-D4": 30.5, "LC-ωPBE-D3(BJ)": 47.0, "ωB97M-V in C-PCM": 11.3}, "energy_without_thermal_terms_by_ωB97M-V_kJ_per_mol": -53.6, "centre": "Si2", "centre's_charge": 1.03, "centre's_neighbours": [{"atoms": "Si2–Si9", "group": "SiH(Si)(Si), which leaves", "length_ang": 3.413, "bond_order": 0.16, "charge": -0.38}, {"atoms": "Si2–O1", "group": "OH", "length_ang": 1.683, "bond_order": 0.7, "charge": -0.86, "hydrogen_bonds_accepted": 1, "angle_from_the_leaving_atom": 78}, {"atoms": "Si2–Si3", "group": "SiH₂(Si)", "length_ang": 2.358, "bond_order": 0.93, "charge": 0.16, "angle_from_the_leaving_atom": 78}, {"atoms": "Si2–Si7", "group": "SiH₂(Si)", "length_ang": 2.358, "bond_order": 0.92, "charge": 0.14, "angle_from_the_leaving_atom": 79}, {"atoms": "Si2–O14", "group": "OH", "length_ang": 1.714, "bond_order": 0.64, "charge": -0.88, "hydrogen_bonds_accepted": 1, "angle_from_the_leaving_atom": 175}]}], "net_reaction": {"about": "That bond's reaction with the neutral reagent, between separate molecules in the continuum with no explicit water, each at 1 mol/L but for water, which is pure. The path's own products may differ from these, as by taking up water. Against eight measured equilibria, ωB97M-V's net reactions are 28 kJ/mol (109%) too favourable for the four in which HF replaces a borate's OH, and 6 (47%) off on average for the rest.", "smiles": "OO + O[Si]12[SiH2][SiH]3[SiH2][SiH]([SiH2][SiH]1[SiH2]3)[SiH2]2 >> O + O[Si]12O[SiH]3[SiH2][SiH]([SiH2][SiH]([SiH2]3)[SiH2]1)[SiH2]2", "free_energy_at_25_C_kJ_per_mol": {"ωB97M-V": -506.4, "PBE0-D3(BJ)": -480.5, "r²SCAN-D4": -496.3, "LC-ωPBE-D3(BJ)": -498.4, "CCSD(T)": -511.9, "ωB97M-V in C-PCM": -508.4}, "energy_without_thermal_terms_by_ωB97M-V_kJ_per_mol": -523.0}, "other_saddles_or_held_points": {"about": "These are the structures' own B3LYP-D4 energies, with no thermal terms, above the reactants' complex. None is on the paths above.", "list": [{"between": ["the reactants' complex", "an intermediate with the bond whole"], "is_a_saddle": true, "energy_kJ_per_mol": 44.2, "changing_bonds_ang": ["Si–O 2.22"]}, {"between": ["the products' complex", "an intermediate with the bond broken and a new group on the centre"], "is_a_saddle": true, "energy_kJ_per_mol": 59.7, "changing_bonds_ang": ["Si–O 2.64", "O–O 1.63", "O–H 2.03"]}, {"between": ["the products' complex", "an intermediate with the bond whole"], "is_a_saddle": true, "energy_kJ_per_mol": 60.7, "changing_bonds_ang": ["Si–Si 2.52", "Si–O 2.47", "O–O 1.61"]}]}, "starts_in_the_search": 9107, "doubts": ["Some of these results are doubtful; see the notes after them."], "series": ["A bond across the dimer of a nine-atom cage cut from Si(100) and capped with H, in which what changes is the centre's groups", "Si–Si bonds of a centre with OH in cages cut from silicon, in which what changes is the site", "Si(OH)–Si across the dimer of a nine-atom cage cut from Si(100) and capped with H with each etchant"], "structures_ang": {"the separate cluster": ["O 1.632 2.404 2.066", "Si 0.720 1.364 1.121", "Si -0.657 0.031 2.483", "Si -0.992 -1.826 1.080", "Si -2.160 -1.159 -0.849", "Si -1.082 0.624 -1.941", "Si 1.153 0.042 -2.372", "Si 1.981 -0.185 -0.182", "Si 1.240 -2.302 0.526", "Si -0.736 2.389 -0.426", "H 2.243 3.008 1.614", "H 0.052 -0.396 3.721", "H -1.915 0.724 2.873", "H -1.702 -2.949 1.753", "H -3.542 -0.747 -0.473", "H -2.273 -2.315 -1.782", "H -1.847 1.025 -3.154", "H 1.828 1.151 -3.103", "H 1.306 -1.205 -3.169", "H 3.453 0.009 -0.069", "H 1.387 -3.340 -0.531", "H 1.971 -2.763 1.740", "H -0.075 3.524 -1.130", "H -1.987 2.892 0.205"], "the reactants' complex": ["O -0.189 1.869 -1.006", "Si 0.263 0.416 -0.449", "Si 2.317 -0.419 -1.289", "Si 2.079 -2.743 -1.030", "Si 1.915 -3.282 1.252", "Si 0.228 -2.031 2.308", "Si 0.576 0.256 1.896", "Si -1.797 -2.332 1.156", "Si -1.268 -1.365 -0.919", "Si -0.026 -3.024 -2.030", "O -3.034 1.754 0.414", "O -2.719 2.389 -0.846", "O 0.325 3.905 0.580", "O 0.656 2.677 -3.401", "O -1.922 3.586 2.070", "H -2.678 2.408 1.077", "H 3.513 0.121 -0.581", "H 2.489 -0.118 -2.741", "H 3.164 -3.544 -1.667", "H 3.221 -3.018 1.923", "H 1.631 -4.738 1.400", "H 0.158 -2.390 3.753", "H 1.924 0.714 2.339", "H -0.433 1.040 2.666", "H -2.882 -1.586 1.855", "H -2.220 -3.757 1.050", "H -2.472 -0.940 -1.687", "H 0.079 -2.749 -3.492", "H -0.590 -4.393 -1.866", "H -1.729 2.175 -0.954", "H 0.326 4.711 0.043", "H 0.167 3.152 -0.069", "H 0.348 2.353 -2.506", "H 1.298 2.013 -3.692", "H -1.082 3.758 1.566", "H -1.635 3.135 2.879"], "saddle 1": ["O -1.859 -0.214 2.303", "Si -0.777 -0.584 1.080", "Si -1.446 -0.640 -1.179", "Si 0.627 -0.743 -2.285", "Si 1.355 -2.961 -1.986", "Si 1.381 -3.538 0.293", "Si -0.622 -2.962 1.384", "Si 2.776 -2.018 1.408", "Si 1.536 -0.034 1.156", "Si 2.052 0.644 -1.036", "O -0.854 1.747 0.795", "O -2.014 2.298 1.502", "O 0.806 3.718 1.525", "O -1.044 3.072 -1.507", "O -3.643 2.907 -0.656", "H -2.137 0.732 2.246", "H -2.201 -1.890 -1.496", "H -2.285 0.493 -1.646", "H 0.579 -0.416 -3.739", "H 2.720 -3.146 -2.558", "H 0.443 -3.878 -2.730", "H 1.805 -4.961 0.446", "H -0.441 -3.388 2.808", "H -1.783 -3.749 0.867", "H 2.909 -2.417 2.839", "H 4.153 -1.911 0.846", "H 1.899 0.986 2.179", "H 1.770 2.083 -1.285", "H 3.483 0.404 -1.378", "H -2.679 2.445 0.782", "H 0.240 2.936 1.269", "H 1.567 3.332 1.981", "H -0.618 3.931 -1.368", "H -0.880 2.560 -0.659", "H -2.793 3.048 -1.141", "H -4.028 2.114 -1.061"], "intermediate 1": ["O 2.827 -0.611 1.583", "Si 1.621 -0.142 0.474", "Si 2.857 -1.368 -1.296", "Si 1.273 -2.261 -2.790", "Si 0.091 -0.547 -3.869", "Si -0.583 1.053 -2.290", "Si 1.294 1.709 -1.022", "Si -1.924 -0.017 -0.689", "Si -0.370 -1.457 0.328", "Si -0.151 -3.230 -1.199", "O 0.916 1.043 1.725", "O 1.010 0.635 3.135", "O -1.498 -0.124 3.795", "O -0.684 3.193 1.999", "O -2.938 2.050 2.979", "H 2.582 -0.335 2.487", "H 3.892 -0.602 -2.065", "H 3.597 -2.575 -0.792", "H 1.776 -3.241 -3.800", "H -1.093 -1.094 -4.594", "H 0.958 0.105 -4.894", "H -1.267 2.191 -2.975", "H 2.461 1.897 -1.936", "H 1.008 3.060 -0.452", "H -2.464 0.984 0.274", "H -3.094 -0.717 -1.295", "H -0.888 -1.944 1.643", "H 0.518 -4.413 -0.582", "H -1.462 -3.700 -1.733", "H 0.086 0.320 3.343", "H -1.751 -0.878 3.241", "H -2.085 0.620 3.501", "H -0.764 3.654 1.150", "H -0.082 2.423 1.819", "H -3.501 1.802 2.229", "H -2.164 2.518 2.569"], "saddle 2": ["O -2.227 -1.213 -0.766", "Si -0.674 -0.828 -0.114", "Si -1.539 1.200 0.862", "Si 0.206 2.276 2.003", "Si 1.082 0.921 3.707", "Si 1.600 -1.216 2.881", "Si -0.316 -2.096 1.849", "Si 3.027 -1.000 1.035", "Si 1.660 0.111 -0.520", "Si 1.711 2.346 0.214", "O 0.180 -1.757 -1.356", "O -0.604 -3.044 -1.913", "O -3.397 0.620 -2.405", "O 0.050 -0.562 -3.930", "O -1.101 1.895 -3.218", "H -2.170 -2.042 -1.282", "H -2.020 2.185 -0.156", "H -2.711 0.945 1.758", "H -0.156 3.616 2.551", "H 0.091 0.799 4.816", "H 2.301 1.557 4.286", "H 2.145 -2.065 3.980", "H -0.070 -3.538 1.539", "H -1.488 -2.056 2.775", "H 3.404 -2.361 0.551", "H 4.297 -0.287 1.363", "H 2.295 0.046 -1.868", "H 3.079 2.828 0.566", "H 1.174 3.274 -0.827", "H -0.248 -3.722 -1.312", "H -3.013 -0.081 -1.817", "H -3.769 0.140 -3.159", "H -0.300 0.330 -3.709", "H 0.141 -0.996 -3.057", "H -0.689 2.276 -2.428", "H -1.950 1.499 -2.899"], "the products' complex": ["O 0.633 -1.458 1.905", "Si 0.354 -0.936 0.424", "Si -1.323 -2.173 -0.704", "Si -1.913 -0.992 -2.644", "Si -0.027 -0.750 -4.027", "Si 1.755 0.287 -2.900", "Si 2.277 -0.931 -0.960", "Si 1.023 2.373 -2.113", "Si -0.700 1.874 -0.588", "Si -2.544 1.119 -1.839", "O 0.688 1.904 2.902", "O -0.175 0.671 0.443", "O -1.359 -1.696 3.595", "O -1.509 0.973 4.407", "O 2.336 -0.245 3.478", "H -1.486 0.019 4.163", "H -2.542 -2.353 0.139", "H -0.820 -3.533 -1.053", "H -3.013 -1.639 -3.417", "H -0.391 0.053 -5.230", "H 0.405 -2.095 -4.504", "H 2.912 0.427 -3.833", "H 3.440 -0.285 -0.283", "H 2.688 -2.320 -1.318", "H 2.144 3.101 -1.454", "H 0.492 3.230 -3.209", "H -1.042 3.038 0.272", "H -2.817 2.088 -2.936", "H -3.770 1.006 -1.000", "H 3.197 -0.216 3.035", "H -1.056 -2.290 4.298", "H -0.587 -1.637 2.947", "H -0.747 1.358 3.917", "H 0.376 1.535 2.052", "H 1.731 -0.754 2.848", "H 1.369 1.248 3.187"], "saddle 3": ["O 2.345 -0.094 0.658", "Si 0.705 0.300 0.685", "Si 0.159 -1.678 2.008", "Si -2.075 -2.217 1.520", "Si -3.472 -0.477 2.246", "Si -2.622 1.590 1.525", "Si -0.363 1.794 2.171", "Si -2.438 1.531 -0.814", "Si -0.788 -0.118 -1.123", "Si -1.928 -2.149 -0.820", "O 4.121 1.308 -0.996", "O 3.159 1.759 -1.999", "O 2.618 -0.475 -3.384", "O 2.687 -2.224 -1.197", "O 1.345 2.002 -0.420", "H 2.969 0.491 0.171", "H 0.957 -2.888 1.626", "H 0.346 -1.543 3.488", "H -2.576 -3.524 2.041", "H -4.861 -0.656 1.733", "H -3.554 -0.487 3.736", "H -3.481 2.702 2.027", "H -0.193 1.402 3.599", "H 0.037 3.227 2.062", "H -1.955 2.855 -1.305", "H -3.726 1.239 -1.504", "H -0.167 0.005 -2.473", "H -1.134 -3.313 -1.308", "H -3.240 -2.177 -1.529", "H 2.596 -1.580 -0.466", "H 1.688 -0.424 -3.652", "H 4.566 0.562 -1.436", "H 2.787 0.383 -2.898", "H 2.661 -1.658 -2.002", "H 0.663 2.613 -0.734", "H 2.164 1.915 -1.236"], "saddle 4": ["O -1.991 0.032 -0.971", "Si -1.111 -0.651 0.290", "Si -1.508 0.314 2.404", "Si 0.340 1.344 3.422", "Si 2.233 -0.008 3.128", "Si 2.796 -0.139 0.855", "Si 1.089 -1.273 -0.287", "Si 2.700 1.964 -0.170", "Si 0.390 2.399 -0.014", "Si 0.509 3.306 2.157", "O -0.402 0.321 -3.819", "O -1.334 1.277 -3.270", "O -2.044 -1.778 -4.091", "O -1.959 -2.141 0.332", "O -1.710 -3.542 -2.032", "H -2.747 -0.507 -1.258", "H -2.606 1.315 2.258", "H -2.058 -0.768 3.283", "H 0.073 1.499 4.886", "H 1.996 -1.373 3.686", "H 3.377 0.569 3.894", "H 4.076 -0.901 0.713", "H 1.278 -1.086 -1.754", "H 1.189 -2.748 -0.048", "H 3.710 2.901 0.422", "H 3.164 1.742 -1.577", "H 0.283 3.666 -0.849", "H -0.694 4.122 2.521", "H 1.681 4.134 2.597", "H -1.499 0.919 -2.357", "H -1.952 -2.291 -4.908", "H -0.980 -0.479 -3.981", "H -1.769 -2.730 1.078", "H -1.812 -3.085 -1.163", "H -0.806 -3.893 -2.021", "H -1.905 -2.430 -3.356"]}, "notes_on_the_results": {"doubts": ["For saddle 4: the surface is so flat that the vibrations don't confirm it as a saddle."]}, "run_times": ["search by a learned potential (OrbMol-v2) plus a model of solvation (36 atoms): 1,206 s on 32 vCPUs (AMD EPYC).", "convergence of saddles, with the descents to their ends, by B3LYP-D4 in C-PCM water, in PySCF, 8 runs (36 atoms): 1,432 to 2,483 s each on 16 vCPUs (AMD EPYC, Intel Xeon).", "relaxation of the lowest candidates by B3LYP-D4 in C-PCM water, in PySCF, 5 runs (24 to 36 atoms): 134 to 1,536 s each on 16 vCPUs (AMD EPYC).", "vibrations by B3LYP-D4 in C-PCM water, in PySCF, 16 runs (24 to 36 atoms): 649 to 2,231 s each on 32 vCPUs (AMD EPYC, Intel Xeon).", "def2-TZVPD single points in PySCF, in four functionals in SMD water, and in ωB97M-V also in C-PCM and a vacuum, 11 runs (25 to 36 atoms): 425 to 2,480 s each on 8 vCPUs (AMD EPYC, Intel Xeon).", "search by a learned potential (OrbMol-v2) plus a model of solvation, 4 runs (12 to 25 atoms): 30 to 329 s each on 16 vCPUs (AMD EPYC).", "relaxation of the lowest candidates by B3LYP-D4 in C-PCM water, in PySCF, 4 runs (3 to 12 atoms): 17 to 139 s each on 4 vCPUs (AMD EPYC).", "vibrations by B3LYP-D4 in C-PCM water, in PySCF, 4 runs (3 to 12 atoms): 7 to 170 s each on 4 vCPUs (AMD EPYC).", "search by a learned potential (OrbMol-v2) plus a model of solvation, with no result as it stopped with an error: 42 s on 16 vCPUs (Intel Xeon).", "def2-TZVPD single points in PySCF, in four functionals in SMD water, and in ωB97M-V also in C-PCM and a vacuum, 5 runs (3 to 24 atoms): 18 to 795 s each on 4 vCPUs (AMD EPYC, Intel Xeon).", "search by a learned potential (OrbMol-v2) plus a model of solvation, 2 runs (3 to 4 atoms): 10 to 60 s each on 4 vCPUs (AMD EPYC)."]}